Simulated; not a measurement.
{"formula": "SrZrO3", "space_group": "Pnma", "property": "surface energy and band edges", "of": {"face": "(1 0 0)", "termination": "2 O, with SrO at 1.11 Å beneath it as cut"}, "method": {"name": "r²SCAN on a slab, with HSE06 for the band edges that are marked so", "program": "dft", "known_error": "In our tests on ten faces, ionisation energies were on average 0.4 eV off in HSE06 and 0.8 in r²SCAN, and up to 1.1 and 1.7 too low (MgO), and seven faces' affinities 0.3 and 0.4 eV off on average, and up to 0.9 and 1.2; the surface energy is untested."}, "notes": ["The band edges are the crystal's own, and leave out the face's states in the gap.", "The cut breaks 12.6 Sr–O (2.67 to 2.80 Å) and 8.4 Zr–O (2.10 Å) bonds per nm², besides 4.2 Sr–O (3.24 Å) contacts, for the two new faces together.", "The slab is bare and stoichiometric. A learned potential (PET-OMat) chose its cut and starting positions, from which r²SCAN relaxed it, with its middle held. A reconstruction may have been missed.", "The remaining notes are on the crystal's structure and ground state.", "The gap in r²SCAN is typically 20 to 30% too narrow, by our tests."], "caution": "Some of these results are doubtful; see the notes after them.", "structure": {"cell": {"a": 5.84, "b": 8.209, "c": 5.793}, "sites": [["Sr", "4c", 0.0306, 0.25, 0.4933], ["Zr", "4a", 0, 0, 0], ["O", "4c", 0.4812, 0.25, 0.5745], ["O", "8d", 0.2145, 0.5393, 0.7143]], "relaxed_in": "r²SCAN", "starting_structure": "a measured one from the Crystallography Open Database", "slab": {"atoms": 60, "thickness_A": 17.5, "surface_cell": {"a": 5.79, "b": 8.21, "gamma": 90.0}}}, "values": {"surface_energy_J_per_m2": 1.35, "ionisation_energy_eV": 6.5, "electron_affinity_eV": 2.22, "ionisation_energy_hse06_eV": 7.22, "electron_affinity_hse06_eV": 1.91, "gap_at_face_eV": 3.87, "filled_surface_states_above_valence_top_eV": 0.41, "tensile_surface_stress_averaged_over_directions_N_per_m": 0.8, "outer_atoms_move_out_from_slab_middle_A": {"O": -0.33}}, "ground_state": {"method": "r²SCAN", "program": "dft", "energy_above_hull_meV_per_atom": 0, "magnetic_order": "none"}, "notes_on_the_results": {"notes": ["The surface stress isn't converged with thickness: a thinner slab gives 0.5 N/m."]}, "run_times": {"this_property": ["The learned potential PET-OMat, first guess at the structure, which DFT may not use (20 atoms): 9 s on 4 vCPUs (AMD EPYC).", "The learned potential PET-OMat, screening and relaxations of candidate slabs, 3 runs (at most 128 atoms): from 66 s (1 face) to 5.6 min (12 faces) on 16 vCPUs (AMD EPYC), summing to 7.8 min.", "r²SCAN relaxation in a fixed cell, 6 runs (cell with vacuum): from 1.7 min (40 atoms, 9 k-points, 5 steps) to 4.1 min (60 atoms, 9 k-points, 10 steps) on 16 vCPUs, summing to 17 min.", "r²SCAN single point, 8 runs: from 6 s (20 atoms, 48 k-points) to 52 s (40 atoms, 12 k-points, cell with vacuum) on 4 vCPUs (AMD EPYC), summing to 3.4 min.", "r²SCAN single point, 5 runs (cell with vacuum): from 42 s (40 atoms, 16 k-points) to 91 s (60 atoms, 16 k-points) on 16 vCPUs, summing to 5.3 min.", "r²SCAN single point with band energies, 3 runs (60 atoms, cell with vacuum): from 3.6 min (12 k-points, bands at 22 k-points) to 6.7 min (16 k-points, bands at 28 k-points) on 16 vCPUs, summing to 14 min.", "r²SCAN single point with band energies (20 atoms, 24 k-points, bands at 1 k-point): 5 s on 4 vCPUs (AMD EPYC).", "HSE06 single point with band energies (20 atoms, 24 k-points, bands at 4 k-points): 88 s on 16 vCPUs (Intel Xeon).", "HSE06 single point, 3 runs (40 atoms, cell with vacuum): from 5.7 min to 8.9 min (both of those: 6 k-points) on 16 vCPUs, summing to 21 min.", "Together these used 18 vCPU-hours.", "These runs were for 3 cuts of its faces together."]}}